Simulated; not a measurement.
{"formula": "ZrTi5Nb2", "space_group": "Fmm2", "property": "magnetic ground state among collinear orders", "method": {"name": "r²SCAN", "program": "dft", "known_error": "On metals with no moment on V to Ni or in an f shell in our tests, it told rightly whether a magnet has a net moment or is an antiferromagnet in 4 of 7, gave moments to 7 of 18 that have no magnetic order, and made weak magnets' moments several times too large. Its competing phases and elements may have used any of our builds. Put on one zero, their energies agreed within 0.13 meV per atom in nine of ten, but about one magnetic run in fifty ended in another state."}, "notes": ["The moments are spins alone, and a site's is that within a sphere whose radius is about 0.4 of its atom's shortest bond.", "A label such as Ti2 counts that element's sites, in the structure's order."], "caution": "Some of these results are doubtful; see the notes after them.", "values": {"magnetic_order": "antiferromagnetic", "kind_of_order_is_decided_in_this_method": true, "net_moment_μB_per_formula_unit": 0.0, "site_moments_μB": {"Ti2": [0.9, -0.9], "Ti3": [0.81, -0.81]}, "list_of_orders": [{"order": "the ground state's order (spins opposed in all of the Ti2–Ti3 pairs at 3.03 Å)", "energy_meV_per_magnetic_atom": -28}, {"order": "spins opposed in all of the Nb–Ti2 pairs at 2.88 Å, all of the Ti1–Ti3 pairs at 2.93 Å and all of the Ti2–Ti3 pairs at 3.03 Å (0.4 μB on Ti and 0.2 μB on Nb)", "energy_meV_per_magnetic_atom": 0}, {"order": "spins opposed in all of the Ti1–Ti3 pairs at 2.93 Å and all of the Ti2–Ti3 pairs at 3.03 Å (0.2 μB on only 2/5 of the Ti)", "energy_meV_per_magnetic_atom": 3.5}]}, "structure": {"cell": {"a": 6.654, "b": 9.062, "c": 9.727}, "sites": [["Zr", "4a", 0, 0, 0], ["Ti", "4a", 0, 0, 0.4982], ["Ti", "8b", 0.25, 0.25, 0.0419], ["Ti", "8d", 0.2427, 0, 0.749], ["Nb", "8c", 0, 0.2431, 0.2838]], "relaxed_in": "r²SCAN", "starting_structure": "a calculated one from the Alexandria database"}, "ground_state": {"method": "r²SCAN", "program": "dft", "energy_above_hull_meV_per_atom": 88}, "notes_on_the_results": {"notes": ["By their coarse meshes of k-points, the list's energies can be several meV off.", "Spins are opposed in all of the Ti2–Ti3 pairs at 3.03 Å and in all of the Ti3–Ti3 pairs at 3.23 Å. The spins form alternating (102) layers, 2.0 Å apart. Only some starts reach its moments, and DFT often gives such a metal moments that the real one lacks, so this one's may not be real.", "This is the lowest state found from 19 collinear starts. The list's distances and energies, per magnetic atom, are from rougher runs with fewer k-points, on one structure close to the final one. With the two compared states relaxed and with the full k-points, this state lies 15.4 meV per magnetic atom below the state without moments. The atoms that count as magnetic here are 4/5 of the Ti."]}}